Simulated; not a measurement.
{"formula": "CrSbO4", "space_group": "Cmmm", "property": "infrared spectrum", "method": {"name": "r²SCAN+U (U = 1 eV on Cr), from the harmonic vibrations at Γ and the Born charges, with those charges from Berry phases, and with the electronic permittivity in HSE06", "program": "dft", "known_error": "In our tests of r²SCAN on 200 measured infrared and Raman lines of 41 crystals, half of the frequencies were within 1.6% and nine in ten within 7%, soft ones worst, but no intensity was compared with a measurement; none of those tests was on a magnet."}, "notes": ["By symmetry, the optical modes are 2Ag + 2B1g + B2g + B3g, seen in Raman spectra alone; and 3B1u + 3B2u + 3B3u, seen in infrared spectra alone.", "Only a few kinds of bond are examined in naming a mode's motion, so it may also stretch others.", "The magnetic order has less symmetry than the atoms, and the modes are averaged over its domains, so any splitting that it causes is left out.", "The lines are at their harmonic, transverse frequencies. Stability away from Γ wasn't calculated. Intensities are areas, averaged over directions and for a mole of the formula as it's written. A relative one has the largest as 100, and is null where symmetry forbids the line. Brackets give the direction of the field that is absorbed. Only the main shares of the kinetic energy are given.", "The values leave out spin–orbit coupling.", "The remaining notes are on the crystal's structure and ground state.", "In our tests on oxides, the gap in r²SCAN with a U missed measured ones by 0.5 eV on average, and was about as often too wide as too narrow.", "r²SCAN+U can choose the wrong magnetic order, or give one to a crystal that really has none."], "caution": "Some of these results are doubtful; see the notes after them.", "structure": {"cell": {"a": 6.391, "b": 6.563, "c": 3.09}, "sites": [["Cr", "2a", 0, 0, 0], ["Sb", "2c", 0.5, 0, 0.5], ["O", "4h", 0.1948, 0, 0.5], ["O", "4i", 0, 0.3049, 0]], "relaxed_in": "r²SCAN+U (U = 1 eV on Cr)", "starting_structure": "a calculated one from the Materials Project"}, "values": {"infrared_active_lines": 9, "strongest_line_cm-1": 503, "its_intensity_km_per_mol": 1801, "total_intensity_km_per_mol": 4887, "highest_polar_longitudinal_frequency_cm-1": 816, "lines": [{"frequency_cm-1": 130, "symmetry": "B1g", "relative_intensity": null, "raman_active": true, "kinetic_energy": "O 100%"}, {"frequency_cm-1": 205, "symmetry": "B1u (∥ c)", "relative_intensity": 2, "raman_active": false, "kinetic_energy": "Cr 49%, Sb 37%"}, {"frequency_cm-1": 282, "symmetry": "B2u (∥ b)", "relative_intensity": 11, "raman_active": false, "kinetic_energy": "O 74%, Sb 25%"}, {"frequency_cm-1": 311, "symmetry": "B3u (∥ a)", "relative_intensity": 25, "raman_active": false, "kinetic_energy": "O 80%, Cr 15%"}, {"frequency_cm-1": 355, "symmetry": "B2u (∥ b)", "relative_intensity": 16, "raman_active": false, "kinetic_energy": "Cr 76%"}, {"frequency_cm-1": 379, "symmetry": "B3u (∥ a)", "relative_intensity": 3, "raman_active": false, "kinetic_energy": "Cr 56%, Sb 40%"}, {"frequency_cm-1": 400, "symmetry": "B1g", "relative_intensity": null, "raman_active": true, "kinetic_energy": "O 100%"}, {"frequency_cm-1": 503, "symmetry": "B1u (∥ c)", "relative_intensity": 100, "raman_active": false, "kinetic_energy": "O 67%, Cr 26%", "motion": "stretches Cr–O"}, {"frequency_cm-1": 504, "symmetry": "B2g", "relative_intensity": null, "raman_active": true, "kinetic_energy": "O 100%", "motion": "stretches Cr–O"}, {"frequency_cm-1": 521, "symmetry": "B3g", "relative_intensity": null, "raman_active": true, "kinetic_energy": "O 100%", "motion": "stretches Sb–O"}, {"frequency_cm-1": 581, "symmetry": "B2u (∥ b)", "relative_intensity": 58, "raman_active": false, "kinetic_energy": "O 88%", "motion": "stretches Sb–O and Cr–O"}, {"frequency_cm-1": 590, "symmetry": "B1u (∥ c)", "relative_intensity": 1, "raman_active": false, "kinetic_energy": "O 92%", "motion": "stretches Sb–O"}, {"frequency_cm-1": 674, "symmetry": "B3u (∥ a)", "relative_intensity": 56, "raman_active": false, "kinetic_energy": "O 89%", "motion": "stretches Sb–O and Cr–O"}, {"frequency_cm-1": 688, "symmetry": "Ag", "relative_intensity": null, "raman_active": true, "kinetic_energy": "O 100%", "motion": "stretches Sb–O and Cr–O"}, {"frequency_cm-1": 781, "symmetry": "Ag", "relative_intensity": null, "raman_active": true, "kinetic_energy": "O 100%", "motion": "stretches Sb–O and Cr–O"}]}, "ground_state": {"method": "r²SCAN+U", "program": "dft", "energy_above_hull_meV_per_atom": 10, "magnetic_order": "antiferromagnetic"}, "notes_on_the_results": {"notes": ["Those differ slightly, which adds to the error of any difference between the runs, and can by itself fail a check.", "The field's k-mesh was a little too coarse. So HSE06's response is corrected by half of the change that PBEsol+U shows from that mesh to a converged one, since HSE06's electronic permittivity changed by about that share in our tests. Uncorrected, the mean electronic permittivity is 4.36. In our tests HSE06's electronic permittivity was 5% below the measured one in MnO, and 7 to 25% below PBEsol+U's in four oxides.", "The Born charges, as means over directions and each element's atoms, are 3.40 for Cr, 5.06 for Sb and −2.11 for O. A line's dipole needn't follow from the mean Born charges, since their principal values run from 2.65 to 3.89 for Cr and from −2.83 to −1.13 for O.", "The remaining notes are on the crystal's structure and ground state.", "The crystal lies 10 meV per atom above another structure of this formula, one built by analogy with a form of VSbO₄, in space group I4_1md."]}, "run_times": {"this_property": ["r²SCAN+U finite-difference Γ-point phonons with their ground state (12 atoms, 120 k-points, spin-polarised): 74 s on 16 vCPUs (AMD EPYC).", "r²SCAN+U single point with Berry-phase polarisation, 13 runs (12 atoms, 280 k-points, spin-polarised): 10 to 31 s each on 16 vCPUs (AMD EPYC), summing to 4.6 min.", "HSE06 single point (12 atoms, 32 k-points, spin-polarised): 18 s on 16 vCPUs (AMD EPYC).", "HSE06 DFPT permittivity and Born charges with their ground state (12 atoms, 32 k-points, spin-polarised): 11 min on 16 vCPUs (AMD EPYC).", "PBEsol+U single point (12 atoms, 72 k-points, spin-polarised): 10 s on 4 vCPUs (Intel Xeon Platinum 8259CL).", "PBEsol+U single point (12 atoms, 288 k-points, spin-polarised): 24 s on 4 vCPUs (AMD EPYC).", "PBEsol+U single point with band energies, 3 runs (12 atoms, 288 k-points, spin-polarised): from 9 s (bands at 45 k-points) to 14 s (bands at 158 k-points) on 16 vCPUs (AMD EPYC), summing to 35 s.", "PBEsol+U DFPT permittivity and Born charges with their ground state (12 atoms, 32 k-points, spin-polarised): 38 s on 16 vCPUs (AMD EPYC).", "PBEsol+U DFPT permittivity and Born charges with their ground state (12 atoms, 180 k-points, further k-points of its own for the field's response, spin-polarised): 34 s on 16 vCPUs (AMD EPYC).", "Together these used 5.1 vCPU-hours."]}}